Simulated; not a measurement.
{"step": "SiHCl2* → SiHCl* + Cl*", "face": "tetragonal WSi₂(112)", "about": "Part of a network of reactions for the thermal atomic layer deposition of WSi2 on itself. The slab was cut from the crystal at rev-vdW-DF2's lattice (a = 3.226, c = 7.858 Å), and is 8.4 Å thick, with its lowest 57% of atoms held and Si outermost. In rev-vdW-DF2 it had the lowest surface energy of 19 endings of 9 low-index faces that aren't polar, each in its smallest cell, at chemical potentials midway between those of the film's equilibria with its two neighbouring solids. In rev-vdW-DF2's tests of this slab with Cl, CO and an adatom, a finer k-mesh than the energies' moved an energy of adsorption by up to 0.005 eV (0.3%), a wider cell (where the site was the same) by 0.04 eV (2.4%), and more held layers by 0.09 eV (5.5%), where the percentages are of those energies' mean size. Its outer atoms shift off their symmetric places, in patterns that lie within 0.02 eV a cell of one another. The film is taken to be this form of the crystal, though it may grow in another, or be amorphous.", "method": "Plane-wave PAW DFT in our DFT code. rev-vdW-DF2 made the structures and vibrations, from starts that learned potentials proposed, and r²SCAN+rVV10, optB88-vdW and RPBE are single points on those structures. optB88-vdW is close kin to rev-vdW-DF2, so their agreement shows little, and RPBE has no dispersion, so it binds large fragments too weakly. A star marks what is adsorbed. Each fragment is alone in its cell on a clean face, where a film that grows is crowded and rough. Energies are electronic, with no zero-point energy unless they say so. The slab is W24Si60, with its lowest 48 atoms held, in a cell of 1.24 nm² by 25 Å, with a dipole correction. Its k-mesh is 2×2 shifted for structures and 3×3 for energies, which are extrapolated from a Gaussian smearing of 0.2 eV. Each energy had a search for lower electronic states. rev-vdW-DF2's also tested for a magnet, and the other methods have spin only where it found one. Wavenumbers are with the slab held still, so by the reduced mass the stretch of a bond to one of its atoms is too low, by up to about half where that atom is much the lighter. Reactants and products are each at their lowest found, and apart, from runs that aren't among those timed here. Atoms count as bonded within 1.22 times the sum of their covalent radii plus 0.1 Å, and hollows of different stacking aren't told apart.", "search": "The learned potential PET-MAD began 18 scans and 40 guesses with the bonds half made, and refined the lowest, which it also tried at 24 other places. Another learned potential climbed from 32 copies of the lowest tops. DFT tried 3 of the lowest paths, and a lower one may exist. Moves between sites and conformers are taken to be faster than the step. One calculator jumped between all these structures, which is the likely cause of any warning on its trajectory's energy.", "known_errors": ["Against 15 barriers of small molecules on Ru, Rh, Ir and NiAl, derived from measurements (three are those of functionals that match molecular beams, one of them RPBE), the mean absolute error was 0.41 eV (46% of the mean size) in rev-vdW-DF2, 0.50 (55%) in r²SCAN+rVV10, 0.35 (39%) in optB88-vdW and 0.16 (18%) in RPBE. On average rev-vdW-DF2 put the 7 from the gas 0.56 eV (77%) too low, the 5 splittings on the surface 0.29 eV (31%) too low and the 3 recombinations 0.28 eV (22%) too high. In rev-vdW-DF2, 29 differences between them of over 0.2 eV (0.87 on average) were 58% off, and 86% had the right sign. So rev-vdW-DF2 missed our pass mark (0.2 eV and 25%, with differences under 50% off and 85% right in sign). RPBE met it. Trends between faces are barely tested. No measured case had a halogen, a precursor or a large ligand, or was on Mo or a silicide.", "A random 162 steps were searched again on PET-MAD alone, about three times as hard and from another seed. In rev-vdW-DF2 its top was over 0.1 eV lower (about 14% of a typical barrier) in 24, and that much higher in 11. Only 10 of the lower ones were converged saddles that lead to the products, and those were at most 0.5 eV lower.", "As a test of the program alone, VASP made r²SCAN+rVV10 single points on the same structures for 1099 steps of smaller fragments without spin. Its barriers differed from our DFT code's by a mean 0.004 eV (0.6% of their mean size), and by at most 0.03."], "outcome": "The top is a saddle that was converged on DFT's forces, with a negative curvature along its mode. DFT relaxations from its two sides gave the structures before and after it. Those could stop at 0.05 eV/Å, so either may be a shelf and no true minimum.", "top_above_the_reactants_eV": {"r²SCAN+rVV10": 0.62, "optB88-vdW": 0.6, "RPBE": 0.6}, "reaction_energy_eV": {"rev-vdW-DF2": -0.43, "r²SCAN+rVV10": -0.52, "optB88-vdW": -0.35, "RPBE": -0.28, "range": "0.24 eV, 61% of their mean size (0.17 eV without RPBE)", "signs": "agree"}, "rates": {"about": "By transition-state theory, at kT/h over the highest in free energy of the top and the two sides, with no tunnelling, diffusion or count of equivalent paths. Where two fragments meet, a constant is per site, and is to be multiplied by both coverages. The adsorbate's atoms vibrate harmonically on a rigid slab, with imaginary modes and those under 50 cm⁻¹ raised to that, which understates the entropy of what is loosely bound.", "°C": [200, 300, 400], "forward": {"rev-vdW-DF2_zero_point_change_to_the_top_eV": -0.03, "rev-vdW-DF2_prefactor_over_the_top_at_300_°C_per_s": "1.4e+12", "log10_rate_constant_per_s": {"rev-vdW-DF2": [6.7, 7.7, 8.3], "r²SCAN+rVV10": [5.8, 7.0, 7.7], "optB88-vdW": [6.0, 7.1, 7.9], "RPBE": [6.0, 7.1, 7.8], "range": [0.9, 0.7, 0.6], "range_without_RPBE": [0.9, 0.7, 0.6]}}, "backward": {"rev-vdW-DF2_zero_point_change_to_the_top_eV": -0.01, "rev-vdW-DF2_prefactor_over_the_top_at_300_°C_per_s": "2.2e+12", "log10_rate_constant_per_s": {"rev-vdW-DF2": [2.1, 3.9, 5.2], "r²SCAN+rVV10": [0.3, 2.5, 3.9], "optB88-vdW": [2.3, 4.1, 5.3], "RPBE": [3.0, 4.7, 5.8], "range": [2.7, 2.2, 1.9], "range_without_RPBE": [2.0, 1.6, 1.4]}}}, "in_rev-vdW-DF2": {"apart": {"SiHCl2*": "Si to 1 Si", "Cl*": "Cl to 1 Si", "SiHCl*": "Si to 1 Si and 1 W"}, "along_the_path": {"before": {"eV_against_the_top_on_the_structures_mesh": -0.58, "parting_Cl1–Si2_Å": 2.08, "bonded": "Si to 1 Si"}, "top": {"eV_against_the_top_on_the_structures_mesh": 0.0, "parting_Cl1–Si2_Å": 2.36, "bonded": "Cl to 1 Si; Si to 2 Si"}, "after": {"eV_against_the_top_on_the_structures_mesh": -0.77, "parting_Cl1–Si2_Å": 3.78, "bonded": "Cl to 1 Si; Si to 2 Si"}}, "at_the_top": {"bonds_to_the_slab_Å": {"Cl1–Si(s)": [2.41], "Si2–Si(s)": [2.35, 2.81]}, "own_bonds_Å": {"Cl1–Si2": 2.36, "Si2–H3": 1.49, "Si2–Cl4": 2.09}, "bader_charge_e": -0.4, "bader_charges_e": {"Cl1": -0.67, "Si2": 1.61, "H3": -0.61, "Cl4": -0.73}, "work_function_eV": {"clean": 4.63, "with_it": 4.82}, "largest_move_of_a_slab_atom_Å": 0.46, "wavenumbers_cm-1": "52i 28 72 103 148 161 234 291 484 641 704 2123", "structure_Å": "Cl1 0.00 0.00 2.25; Si2 1.37 -1.90 2.02; H3 0.34 -2.89 2.48; Cl4 2.57 -1.38 3.64; Si(s) -0.59 0.54 -0.02; Si(s) 0.18 -2.10 -0.52; Si(s) 2.60 -2.59 0.14"}}, "doubts": ["Some of these results are doubtful; see the notes after them."], "notes_on_the_results": {"doubts": ["The top moves distant atoms of the slab by up to 0.42 Å, so its energy may include a change of the face itself."]}, "run_times": ["a search for a fragment's poses with the learned potential PET-MAD (88 atoms): 432 s on 16 vCPUs (AMD EPYC).", "a search for a step's saddles with the learned potential PET-MAD (88 atoms): 1,957 s on 16 vCPUs (AMD EPYC).", "rev-vdW-DF2 search for a saddle and its ends in our DFT code, with the learned potential PET-MAD choosing the steps, 2 runs (88 atoms): 402 to 798 s each on 16 vCPUs (AMD EPYC).", "rev-vdW-DF2 relaxation of a slab in our DFT code (84 atoms): 26 s on 16 vCPUs (AMD EPYC).", "rev-vdW-DF2 single point on a slab in our DFT code, with a search for lower electronic states, 3 runs (84 to 88 atoms): 16 to 272 s each on 16 vCPUs (AMD EPYC).", "r²SCAN+rVV10 single point on a slab in our DFT code, with a search for lower electronic states, 2 runs (84 to 88 atoms): 82 to 111 s each on 16 vCPUs (AMD EPYC).", "optB88-vdW single point on a slab in our DFT code, with a search for lower electronic states, 2 runs (84 to 88 atoms): 29 to 39 s each on 16 vCPUs (AMD EPYC).", "RPBE single point on a slab in our DFT code, with a search for lower electronic states, 2 runs (84 to 88 atoms): 19 to 39 s each on 16 vCPUs (AMD EPYC).", "searches for saddles and their ends with a learned potential, and not DFT (88 atoms): 21 s on one shared H100.", "rev-vdW-DF2 force constants of an adsorbate by finite differences in our DFT code (88 atoms): 314 s on 16 vCPUs (AMD EPYC)."]}